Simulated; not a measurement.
{"formula": "NiNb2O6", "space_group": "Pbcn", "property": "the band gap in LAK, TASK, mTASK or HLE17, semilocal stand-ins for a hybrid", "method": {"name": "a meta-GGA made for gaps, starting from the crystal as relaxed in r²SCAN+U (U = 2.4 eV on Ni)", "program": "VASP 6.6.1", "settings": {"functional": "LAK"}, "run_in": "LAK", "in_general": "Each meta-GGA is self-consistent on the ground state's structure and magnetic order, without spin–orbit coupling. Against measured gaps, our mean signed errors for s–p semiconductors and for insulators over 4.5 eV were: TASK +0.1 and −0.5 eV, mTASK +0.4 and +0.5, LAK −0.2 and −2.4, HLE17 −0.3 and −1.7, and r²SCAN −0.6 and −2.5. All were low for oxides with empty d shells, and TASK averaged −0.7 in oxides and fluorides. VASP gives the levels, and our own scripts find the band edges. Any check in GPAW calls Libxc through a wrapper of our own for LAK and HLE17, and makes some of its PAW files afresh."}, "structure": {"cell": {"a": 14.085, "b": 5.701, "c": 5.021}, "sites": [["Ni", "4c", 0, 0.1546, 0.25], ["Nb", "8d", 0.1589, 0.3173, 0.7456], ["O", "8d", 0.0787, 0.1155, 0.9109], ["O", "8d", 0.0945, 0.3929, 0.4214], ["O", "8d", 0.2442, 0.3763, 0.0751]], "relaxed_in": "r²SCAN+U (U = 2.4 eV on Ni)", "starting_structure": "a measured one from the Crystallography Open Database"}, "values": {"band_gap_in_LAK_in_eV": 2.73, "excess_of_the_least_direct_gap_over_the_band_gap_in_LAK_in_eV": 0.02}, "notes_on_the_results": {"notes": ["Band gap in LAK, by VASP, on the structure and in the magnetic order that r²SCAN+U gave: 2.73 eV, indirect, from a point near k = (0, 0.33, 0.17) to a point near k = (0, 0, 0.17). Both edges belong to the minority spin. The least direct gap within one spin is 2.75 eV, at a point near k = (0, 0, 0.17). Here k is in the reciprocal axes of the conventional cell.", "Band gap in r²SCAN+U itself, by our DFT code in the ground state: 3.16 eV, from the top of the valence bands at a point near k = (0, 0.2, 0.28) in the majority spin to the bottom of the conduction bands at a point near k = (0, 0, 0.17) in the other.", "Moments within atomic spheres in LAK: Ni 1.69 μB (r²SCAN+U has 1.70)."]}, "run_times": {"this_calculation": ["VASP, LAK ground state and band-edge search, including its r²SCAN start (36 atoms, 24 k-points, spin-polarised): 64 min on 16 vCPUs (AMD EPYC)."]}}